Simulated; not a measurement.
{"formula": "ZrTeS4", "space_group": "Pmn2_1", "property": "effective masses", "method": {"name": "r²SCAN+rVV10 without spin–orbit coupling or phonons, as the bare bands' conductivity masses, averaged over each edge's carriers at 300 K", "program": "The DFT code and BoltzTraP2 26.3.1", "known_error": "In our tests against HSE06 with spin–orbit coupling, r²SCAN's mean masses were 8% off for the electrons of 12 semiconductors and 13% off for the holes of nine, which were mostly too light."}, "notes": ["The layers lie in the ab plane.", "A carrier's mass is the harmonic mean over directions.", "The distance to the next band is the least at one k-point, among the states within 0.1 eV of the edge.", "Spin–orbit coupling on its heavy atoms can change the masses markedly.", "Coordinates of k are in the reciprocal axes of the conventional cell.", "The remaining notes are on the crystal's structure and ground state.", "The gap in r²SCAN+rVV10 is typically 20 to 30% too narrow, by our tests."], "caution": "The crystal's structure or ground state is in some doubt; see the notes after the results.", "values": {"electron_mass_mₑ": 0.54, "electron_masses_by_direction_mₑ": {"along a": 0.3, "along b": 0.47, "along c": 6.3}, "electron_mass_within_layers_mₑ": 0.37, "electron_density_of_states_mass_mₑ": 0.96, "effective_density_of_conduction_states_at_300_K_per_cm3": 2.4e+19, "conduction_bottom_at": "zone-boundary point k = (0, 0.5, 0)", "distance_to_the_next_conduction_band_eV": 0.0, "hole_mass_mₑ": 0.63, "hole_masses_by_direction_mₑ": {"along b": 0.26, "along a": 1.2, "along c": 6.0}, "hole_mass_within_layers_mₑ": 0.43, "hole_density_of_states_mass_mₑ": 1.5, "effective_density_of_valence_states_at_300_K_per_cm3": 4.8e+19, "valence_top_at": "zone-boundary point k = (0, 0.5, 0)", "distance_to_the_next_valence_band_eV": 0.0}, "structure": {"cell": {"a": 3.726, "b": 6.572, "c": 11.794}, "sites": [["Zr", "2a", 0, 0.0858, 0], ["Te", "2a", 0, 0.4154, 0.5008], ["S", "2a", 0, 0.0768, 0.3793], ["S", "2a", 0, 0.4085, 0.8753], ["S", "2a", 0, 0.7638, 0.1257], ["S", "2a", 0, 0.75, 0.6214]], "relaxed_in": "r²SCAN+rVV10", "starting_structure": "a calculated one from the Open Quantum Materials Database"}, "ground_state": {"method": "r²SCAN+rVV10", "program": "dft", "energy_above_hull_meV_per_atom": 106, "magnetic_order": "none"}, "notes_on_the_results": {"notes": ["The remaining notes are on the crystal's structure and ground state.", "The crystal's relaxation moved far from the starting structure."]}, "run_times": {"this_property": ["r²SCAN+rVV10 single point with band energies, 6 runs (12 atoms, 30 k-points): from 9 s (bands at 45 k-points) to 26 s (bands at 320 k-points) on 16 vCPUs (AMD EPYC), summing to 2.0 min.", "BoltzTraP2, band interpolation and Boltzmann transport (12 atoms, 7 bands, 747 irreducible k-points): 19 s on 4 vCPUs (AMD EPYC).", "Together these used 34 vCPU-minutes."]}}